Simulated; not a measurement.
{"formula": "C34H30N4S2", "space_group": "P-1", "property": "relaxed structure and formation energy", "method": {"name": "r²SCAN+rVV10", "program": "dft", "known_error": "On molecular and organic crystals with hydrogen in our tests, none with a Hubbard U, it put 14 formation energies 0.1 eV per atom below their measured enthalpies, and made volumes 5% too small, on average. Its competing phases and elements may have used any of our builds. Put on one zero, their energies agreed within 0.13 meV per atom in nine of ten, but about one magnetic run in fifty ended in another state."}, "notes": ["The hull is built from a list of measured and predicted phases of these elements, in the same method. Most of those were relaxed by a learned potential and then loosely by DFT, which in a few left the potential's cell as it was.", "The formation energy leaves out zero-point energy, which matters with so much hydrogen.", "The cohesive energy is relative to free atoms, and not to free molecules.", "An organic compound can lie far above the hull and still keep, since its bonds change only over high barriers.", "The groups are judged by their atoms' distances, and leave out bonds to metals.", "A label such as C1 counts that element's sites, in the structure's order.", "The formation energy is relative to graphite, H₂ molecules, N₂ molecules and orthorhombic S₈.", "Our list of phases has no other structure of this formula, so none was compared."], "caution": "Some of these results are doubtful; see the notes after them.", "structure": {"cell": {"a": 4.51, "b": 9.098, "c": 16.825, "alpha": 74.85, "beta": 89.22, "gamma": 89.68}, "sites": [["C", "2i", 0.0061, 0.4064, 0.1612], ["C", "2i", 0.0625, 0.9309, 0.7851], ["C", "2i", 0.1024, 0.5519, 0.1196], ["C", "2i", 0.1316, 0.1429, 0.1499], ["C", "2i", 0.1573, 0.2988, 0.1252], ["C", "2i", 0.2044, 0.5927, 0.7754], ["C", "2i", 0.2651, 0.4478, 0.7698], ["C", "2i", 0.2738, 0.3658, 0.6379], ["C", "2i", 0.2925, 0.0415, 0.1144], ["C", "2i", 0.2826, 0.2627, 0.5124], ["C", "2i", 0.2764, 0.1599, 0.3865], ["C", "2i", 0.3127, 0.5446, 0.0549], ["C", "2i", 0.3481, 0.3883, 0.0578], ["C", "2i", 0.4533, 0.3967, 0.7085], ["C", "2i", 0.4656, 0.3068, 0.5778], ["C", "2i", 0.4673, 0.2075, 0.4494], ["C", "2i", 0.4644, 0.658, 0.9975], ["H", "2i", 0.102, 0.2818, 0.6638], ["H", "2i", 0.1123, 0.0747, 0.4168], ["H", "2i", 0.1258, 0.1731, 0.5428], ["H", "2i", 0.1459, 0.3599, 0.4803], ["H", "2i", 0.1585, 0.4702, 0.6054], ["H", "2i", 0.1528, 0.2571, 0.3494], ["H", "2i", 0.3093, 0.692, 0.7354], ["H", "2i", 0.4082, 0.1103, 0.3451], ["H", "2i", 0.3699, 0.6069, 0.4515], ["H", "2i", 0.3936, 0.888, 0.5184], ["H", "2i", 0.3782, 0.5162, 0.3158], ["H", "2i", 0.378, 0.7028, 0.5819], ["H", "2i", 0.4381, 0.7761, 0.998], ["H", "2i", 0.4093, 0.793, 0.388], ["H", "2i", 0.4281, 0.7078, 0.2611], ["N", "2i", 0.2219, 0.9953, 0.7333], ["N", "2i", 0.4171, 0.9511, 0.0893], ["S", "2i", 0.0643, 0.3126, 0.8432]], "relaxed_in": "r²SCAN+rVV10", "before_relaxation": {"source": "a measured one from the Crystallography Open Database", "space_group": "P-1", "cell": {"a": 4.79, "b": 9.27, "c": 16.959, "alpha": 74.55, "beta": 89.65, "gamma": 86.26}, "sites": [["C", "2i", 0.0137, 0.4269, 0.1519], ["C", "2i", 0.0806, 0.899, 0.8], ["C", "2i", 0.111, 0.5638, 0.1137], ["C", "2i", 0.1137, 0.165, 0.1382], ["C", "2i", 0.1532, 0.3146, 0.1166], ["C", "2i", 0.1898, 0.5656, 0.7876], ["C", "2i", 0.2412, 0.4224, 0.7815], ["C", "2i", 0.2549, 0.3456, 0.6497], ["C", "2i", 0.2599, 0.0575, 0.1035], ["C", "2i", 0.268, 0.2642, 0.5182], ["C", "2i", 0.2694, 0.1881, 0.3858], ["C", "2i", 0.3181, 0.5503, 0.0517], ["C", "2i", 0.3449, 0.3954, 0.0536], ["C", "2i", 0.4212, 0.3681, 0.7211], ["C", "2i", 0.4361, 0.294, 0.5873], ["C", "2i", 0.4418, 0.2215, 0.4527], ["C", "2i", 0.4716, 0.6554, 0.9988], ["H", "2i", 0.1194, 0.2718, 0.6706], ["H", "2i", 0.1456, 0.1112, 0.4097], ["H", "2i", 0.1464, 0.1842, 0.5412], ["H", "2i", 0.1498, 0.3536, 0.4931], ["H", "2i", 0.1524, 0.4393, 0.6226], ["H", "2i", 0.1617, 0.2774, 0.357], ["H", "2i", 0.277, 0.648, 0.7561], ["H", "2i", 0.3916, 0.1545, 0.3483], ["H", "2i", 0.4346, 0.6298, 0.4357], ["H", "2i", 0.4363, 0.8663, 0.5222], ["H", "2i", 0.4404, 0.5597, 0.2998], ["H", "2i", 0.4407, 0.6973, 0.5717], ["H", "2i", 0.4531, 0.7562, 0.9982], ["H", "2i", 0.4544, 0.797, 0.3851], ["H", "2i", 0.4798, 0.7261, 0.2509], ["N", "2i", 0.2366, 0.9528, 0.752], ["N", "2i", 0.3683, 0.9642, 0.0806], ["S", "2i", 0.0446, 0.2965, 0.8508]]}}, "values": {"formation_energy_eV_per_atom": 0.037, "energy_above_hull_meV_per_atom": 220, "cohesive_energy_eV_per_atom": 5.07, "band_gap_eV": 0.3, "gap_is_direct": false, "least_direct_gap_eV": 0.75, "density_g_per_cm3": 1.39, "volume_Å3_per_atom": 9.52, "magnetic_order": "none", "covalent_groups_of_non_metals_per_formula_unit": {"C34H30N4S2": 1}, "dimensions_of_bonding": 0, "is_polar": false, "nearest_neighbours_Å": {"C–H": 1.08, "C–N": 1.16, "C–C": 1.37, "C–S": 1.69}, "neighbours": {"C1, C4 and C12": "3 C at 1.37 to 1.45 Å", "C2 and C9": "1 N at 1.16 Å and 1 C at 1.42 Å (N–C–C 176 to 178°)", "C3 and C7": "2 C at 1.37 to 1.49 Å (111 to 129° apart) and 1 S at 1.69 to 1.74 Å", "C5 and C13": "3 C at 1.37 to 1.48 Å", "C6 and C17": "1 H at 1.08 Å and 2 C at 1.37 to 1.42 Å (C–C–C 112 to 117°)", "C8, C10, C14, C15 and C16": "2 H at 1.09 to 1.10 Å (106 to 107° apart) and 2 C at 1.49 to 1.53 Å (C–C–C 112 to 114°)", "C11": "3 H at 1.09 Å and 1 C at 1.52 Å", "H1, H2, H3, H4, H5, H6, H7, H8, H9, H10, H11, H12, H13, H14 and H15": "1 C at 1.08 to 1.10 Å", "N1 and N2": "1 C at 1.16 Å", "S": "2 C at 1.69 and 1.74 Å (92° apart)"}, "lowest_mixture_of_other_formulas": [{"formula": "C", "share_of_atoms": 0.436}, {"formula": "(NH4)2S", "space_group": "Fm-3m", "share_of_atoms": 0.314, "formation_energy_eV_per_atom": -0.377, "structure_is_from": "OQMD"}, {"formula": "CH4", "space_group": "I-43m", "share_of_atoms": 0.25, "formation_energy_eV_per_atom": -0.258, "structure_is_from": "the Materials Project"}], "energy_above_that_mixture_meV_per_atom": 220}, "measured": ["Measured at an unlisted temperature: a = 4.790 Å, b = 9.270 Å, c = 16.959 Å, α = 74.55°, β = 89.65° and γ = 86.26° (Tian et al., Journal of Materials Chemistry, 2010; COD 7212925). The relaxed volume is 8.0% smaller. In the measured cell, the relaxed fractional coordinates put the farthest atom 0.53 Å from its measured place. One C atom's nearest N in the measured crystal lies at 1.13 Å, and in the relaxed one those two lie 1.16 Å apart. Either the calculation or the measurement may be at fault, since published coordinates are often much less sure than the cell.", "Measured: volume 10.35 Å³/atom (293 K, diffraction)."], "notes_on_the_results": {"notes": ["DFT reaches this structure both by itself and after a learned potential has taken the relaxation's first steps. No distortion of lower symmetry was looked for, except any that an order of spins or orbitals brings, so the crystal may be unstable against one.", "With a gap as narrow as this crystal's, r²SCAN+rVV10 can put the wrong valley lowest, as it does in Ge.", "The crystal's relaxation moved far from the starting structure.", "Its volume ends 8% smaller than in the measured structure from which it began. The calculation leaves out thermal and zero-point expansion.", "The strongest bonds, judged by their lengths, form separate C₃₄H₃₀N₄S₂ groups, and the shortest contact between those is H–H at 2.19 Å. Between atoms other than H it is N–N at 2.99 Å.", "No moments survive from a start with parallel spins.", "The band gap is indirect, from the zone-boundary point k = (0.5, 0.5, 0) to the zone-boundary point k = (0, 0.5, 0.5). The least direct gap lies at the zone-boundary point k = (0, 0.5, 0). Here k is in the reciprocal axes of the conventional cell.", "In r²SCAN+rVV10, a gap as narrow as this crystal's is often half the real one, or less."]}, "run_times": {"relaxation_and_ground_state": ["The learned potential PET-MAD, first guess at the structure, which DFT may not use (70 atoms): 1.8 min on 4 vCPUs (AMD EPYC).", "r²SCAN+rVV10 single point, 4 runs (70 atoms): from 7 s (24 k-points, light settings) to 14 s (12 k-points, spin-polarised) on 16 vCPUs (AMD EPYC), summing to 44 s.", "r²SCAN+rVV10 relaxation, 5 runs (70 atoms): from 17 s (36 k-points, 2 steps) to 70 s (30 k-points, 16 steps) on 16 vCPUs (AMD EPYC), summing to 2.8 min.", "r²SCAN+rVV10 single point with band energies, 3 runs (70 atoms, 36 k-points): from 18 s (bands at 30 k-points) to 29 s (bands at 139 k-points) on 16 vCPUs (AMD EPYC), summing to 66 s.", "Together these used 80 vCPU-minutes."]}}